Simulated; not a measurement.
{"formula": "Cu2FeSn3S8", "space_group": "R-3m", "property": "lattice thermal conductivity", "of": {"temperature_K": 300}, "method": {"name": "the phonons' Boltzmann equation with three-phonon, four-phonon and isotope scattering but none by electrons or spins, and wave-like tunnelling between branches, on forces from r²SCAN", "program": "The DFT code, phono3py 4.13 and FourPhonon 1.3, with our own scripts for the force constants", "known_error": "In our test of r²SCAN near 300 K on 44 crystals that are bonded in three dimensions, it lay typically 13% above single crystals' measured values and 50% above polycrystals', and one in ten was off by a factor of 2. None of those was a metal or a magnet, or held hydrogen."}, "notes": ["The crystal is taken as perfectly ordered, and any mixing of its elements on one kind of site, as in a solid solution, would usually lower the conductivity, and greatly if their masses differ widely.", "The conductivity is a mean over directions, for the perfect lattice as it is at 0 K, whether or not that survives to this temperature.", "The force constants were fitted to the forces in 46 randomly displaced supercells, without the long-range forces of Born charges, which need a gap.", "In r²SCAN the crystal has no gap, or one of under 0.1 eV. Heat that electrons carry, which is most of a good metal's, is left out, and so is their scattering of phonons. In our test, InAs, InSb and black phosphorus, whose calculated gaps are under 0.1 eV, came within 13% of their measured conductivities. Cu, TiC and θ-TaN came within 15% of the lattice's part in published calculations that have that scattering, but W was 4 times as high. Al was about 2 to 3.5 times as high as published even without it. TiN, HfN, TaC and NbC, which were checked for their high values, were 4 to 9 times as high as published lattice parts.", "The strongest bonds set the cubic forces' share, which says little of a loosely held atom.", "The carriers' medians are weighted by the heat that each mode carries, and that of the free path needn't be the product of the other two. These medians follow whichever modes still carry the heat, so more scattering can raise them.", "Branches are counted from the lowest at each wavevector.", "The phonons' mesh has 729 wavevectors, and a listed mode's share of the heat is that of all its equivalent wavevectors together. The modes nearest Γ also stand for the longer waves that the mesh misses, so their shares, and those of the lowest frequencies, depend on the mesh.", "Tunnelling between branches is in the conductivity, and is left out of the shares of the heat and of the medians.", "An element's sites are numbered in the order in which the structure lists them.", "The heat capacity and the diffusivity too are the vibrations' alone.", "The supercells' electrons are smeared by 0.2 eV, which weakens any anomaly that comes from the Fermi surface.", "Wavevectors q are in the reciprocal axes of the conventional cell.", "The values leave out spin–orbit coupling.", "The remaining notes are on the crystal's structure and ground state.", "A non-collinear magnetic order, of which none was calculated, may be lower.", "r²SCAN can give a metal moments that are too large, or that the real one lacks, and can choose the wrong order."], "caution": "Some of these results are doubtful; see the notes after them.", "values": {"conductivity_W_per_m_K": 3.5, "conductivity_by_axis_W_per_m_K": {"a": 4.1, "b": 4.1, "c": 2.3}, "isotopically_pure_conductivity_W_per_m_K": 3.6, "conductivity_in_100_nm_grains_W_per_m_K": 2.1, "conductivity_by_axis_within_one_100_nm_grain_W_per_m_K": {"a": 2.4, "b": 2.4, "c": 1.5}, "frequency_below_which_heat_is_carried_in_100_nm_grains_cm-1": {"50%": 51, "90%": 139}, "percent_of_heat_by_the_lowest_three_branches_in_100_nm_grains": 71, "lattice_thermal_diffusivity_mm2_per_s": 1.9, "isochoric_heat_capacity_MJ_per_m3_K": 1.9, "heat_carriers": {"median_free_path_nm": 59, "median_speed_km_per_s": 2.6, "median_lifetime_ps": 20, "percent_of_heat_capacity_that_carries_half_the_heat": 0.44}, "frequency_below_which_heat_is_carried_cm-1": {"50%": 39, "90%": 107}, "percent_of_heat_by_frequency_cm-1": {"0 to 20": 17, "20 to 40": 37, "40 to 60": 25, "60 to 80": 7, "80 to 100": 2, "100 to 120": 4, "120 to 140": 2, "140 to 160": 1, "over 160": 5}, "percent_of_heat_by_branch": {"1": 28, "2": 30, "3": 25, "4": 1, "5": 1, "6": 1, "7 to 42": 14}, "modes_that_carry_the_most_heat": [{"branch": 3, "at": "q = (1/9, 0, 0)", "equivalent_wavevectors": 6, "frequency_cm-1": 32, "speed_km_per_s": 5.4, "lifetime_ps": 69, "percent_of_heat": 12.4}, {"branch": 2, "at": "q = (1/9, 0, 0)", "equivalent_wavevectors": 6, "frequency_cm-1": 17, "speed_km_per_s": 2.9, "lifetime_ps": 140, "percent_of_heat": 6.9}, {"branch": 1, "at": "q = (1/9, 0, 0)", "equivalent_wavevectors": 6, "frequency_cm-1": 14, "speed_km_per_s": 2.4, "lifetime_ps": 110, "percent_of_heat": 4.0}, {"branch": 1, "at": "q = (0, 1/9, 1/3)", "equivalent_wavevectors": 6, "frequency_cm-1": 23, "speed_km_per_s": 2.8, "lifetime_ps": 69, "percent_of_heat": 3.0}, {"branch": 3, "at": "q = (1/9, 1/9, 0)", "equivalent_wavevectors": 6, "frequency_cm-1": 53, "speed_km_per_s": 4.9, "lifetime_ps": 25, "percent_of_heat": 2.9}, {"branch": 1, "at": "q = (1/9, 0, 1/3)", "equivalent_wavevectors": 6, "frequency_cm-1": 20, "speed_km_per_s": 2.4, "lifetime_ps": 78, "percent_of_heat": 2.7}, {"branch": 3, "at": "q = (1/9, 0, 1/3)", "equivalent_wavevectors": 6, "frequency_cm-1": 42, "speed_km_per_s": 4.7, "lifetime_ps": 15, "percent_of_heat": 2.0}, {"branch": 3, "at": "q = (0, 1/9, 1/3)", "equivalent_wavevectors": 6, "frequency_cm-1": 40, "speed_km_per_s": 4.4, "lifetime_ps": 17, "percent_of_heat": 2.0}], "heat_capacity_weighted_anharmonic_linewidth_percent_of_frequency": 3.3, "cubic_forces_at_classical_thermal_displacements_percent_of_harmonic": 19, "four_phonon_percent_of_heat_carrying_phonons_scattering": 13, "tunnelling_percent_of_conductivity": 7}, "structure": {"cell": {"a": 7.367, "c": 17.865}, "sites": [["Cu", "6c", 0, 0, 0.3855], ["Fe", "3a", 0, 0, 0], ["Sn", "9d", 0.5, 0, 0.5], ["S", "6c", 0, 0, 0.2515], ["S", "18h", 0.1584, 0.8416, 0.0823]], "relaxed_in": "r²SCAN", "starting_structure": "a calculated one from the Materials Project"}, "ground_state": {"method": "r²SCAN", "program": "dft", "energy_above_hull_meV_per_atom": 6, "magnetic_order": "antiferromagnetic"}, "notes_on_the_results": {"notes": ["The forces are those of the antiferromagnetic state that was calculated, at 0 K. Its spins then have less symmetry than the crystal, so the fit averages the force constants over their domains, and misses the harmonic forces by 3.5%. Heat that the spins carry is left out, and so is their scattering of phonons. That scattering would lower the lattice's part, above all where the spins are disordered.", "The conductivity would be 17% higher without four-phonon scattering, and unchanged in the relaxation-time approximation.", "Our own correction for the longest sound waves, which phono3py's mesh samples poorly, gives 15% of the conductivity.", "The grains' walls are taken to scatter every phonon. The conductivity in grains includes 0.24 W/(m K) of tunnelling, which was calculated again with the walls' scattering added to the modes' widths. The values by axis within one grain include tunnelling.", "Tunnelling isn't calculated again for the mean values without four-phonon scattering and with one isotope of each element, but is held at 0.24 W/(m K).", "By the fitted force constants, the lowest optical mode at Γ is 67 cm⁻¹, moving the atoms mostly perpendicular to c, with 86% of its kinetic energy on Sn and 14% on S (14% on S2); and the lowest mode of the waves that double the cell, at q = (0, 0, 3/2), is 43 cm⁻¹, moving the atoms mostly perpendicular to c, with 65% of its kinetic energy on Sn and 26% on S (17% on S2). A mode can be low because its atoms are heavy, so these shares needn't show which atom is held most loosely.", "The fitted force constants give no imaginary phonon.", "Its harmonic spectrum, by frozen waves, isn't settled, since shifts of the atoms by about 0.003 Å changed the energy or the moments by more than harmonic forces allow. So its stability isn't known, and the same may have spoilt the numbers here.", "The remaining notes are on the crystal's structure and ground state.", "In its magnetic order, a distortion shifts atoms by up to 0.02 Å, which is averaged out in the structure that is given.", "The ground state's bands, in r²SCAN, touch or overlap only slightly, and that functional can close a real gap.", "Spin–orbit coupling takes the ground state's density of states at the Fermi level from 0.04 to 0.14 per eV per atom."]}, "run_times": {"this_property": ["Drawing of randomly displaced supercells: 2 s on 4 vCPUs (AMD EPYC).", "r²SCAN single point, 48 runs (spin-polarised): from 3.1 min (84 atoms, 2×2×2 k-mesh) to 33 min (140 atoms, 8 k-points) on 16 vCPUs (AMD EPYC), summing to 8.8 h.", "r²SCAN single point, 2 runs (140 atoms, 18 k-points, spin-polarised): 14 to 18 min each on 32 vCPUs (AMD EPYC).", "phono3py and FourPhonon, phonon Boltzmann transport with three-phonon scattering and randomly sampled four-phonon processes, after a fit of force constants to given forces (14 atoms, 729 three-phonon q-points): 5.1 min on 16 vCPUs (AMD EPYC).", "Together these used 159 vCPU-hours."]}}